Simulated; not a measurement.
{"formula": "Ho2Be2SiO7", "space_group": "P-42_1m", "property": "effective masses", "method": {"name": "r²SCAN without spin–orbit coupling or phonons, as the bare bands' conductivity masses, averaged over each edge's carriers at 300 K", "program": "Our DFT code and BoltzTraP2 26.3.1"}, "notes": ["A carrier's mass is the harmonic mean over directions.", "The distance to the next band is the least at one k-point, among the states within 0.1 eV of the edge.", "Real 4f levels, which are left out, can lie within the gap, and then take the place of a band edge.", "The remaining notes are on the crystal's structure and ground state.", "Ho is calculated as trivalent, with its 4f electrons held in the core, so their moment and levels are left out. Its PAW file is pslibrary's, regenerated with an added f projector that was set by agreement with VASP.", "The gap in r²SCAN is usually too narrow, but the 4f levels that are left out, above all Pr's and Tb's, can really lie inside a wide gap, and make the real one narrower still."], "caution": "Some of these results are doubtful; see the notes after them.", "values": {"electron_mass_mₑ": 0.61, "electron_masses_by_direction_mₑ": {"in the ab plane": 0.58, "along c": 0.68}, "electron_density_of_states_mass_mₑ": 0.6, "effective_density_of_conduction_states_at_300_K_per_cm3": 1.2e+19, "conduction_bottom_at": "Γ", "distance_to_the_next_conduction_band_eV": 0.65, "hole_mass_mₑ": 6.6, "hole_masses_by_direction_mₑ": {"in the ab plane": 6.8, "along c": 6.1}, "hole_density_of_states_mass_mₑ": 11, "effective_density_of_valence_states_at_300_K_per_cm3": 8.7e+20, "valence_top_at": "A", "distance_to_the_next_valence_band_eV": 0.0}, "structure": {"cell": {"a": 7.25, "c": 4.73}, "sites": [["Ho", "4e", 0.1586, 0.6586, 0.4923], ["Be", "4e", 0.3628, 0.8628, 0.0415], ["Si", "2a", 0, 0, 0], ["O", "2c", 0, 0.5, 0.8172], ["O", "4e", 0.3585, 0.8585, 0.7079], ["O", "8f", 0.0818, 0.1623, 0.7984]], "relaxed_in": "r²SCAN", "starting_structure": "a measured one from the Crystallography Open Database"}, "ground_state": {"method": "r²SCAN", "program": "our DFT code", "energy_above_hull_meV_per_atom": 0, "magnetic_order_without_4f_moments": "none"}, "notes_on_the_results": {"notes": ["Two bands meet at the valence top."], "on_the_method": {"known_error": "We have no test on bands as narrow as its holes', whose masses depend strongly on the functional, and whose real carriers often hop as small polarons."}}, "run_times": {"this_property": ["Our DFT code, r²SCAN single point with band energies, 5 runs (24 atoms, 48 k-points): from 11 s (bands at 33 k-points) to 36 s (bands at 320 k-points) on 16 vCPUs (AMD EPYC), summing to 2.0 min.", "BoltzTraP2, band interpolation and Boltzmann transport (24 atoms, 7 bands, 319 irreducible k-points): 4 s on 4 vCPUs (Intel Xeon).", "Together these used 32 vCPU-minutes."]}}